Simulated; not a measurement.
{"formula": "Sc6RhIn5", "space_group": "Cmmm", "property": "electric field gradients and quadrupole couplings", "method": {"name": "r²SCAN", "program": "dft", "known_error": "In our tests on 74 crystals, 83 quadrupole couplings of various elements lay typically 10% from the measured ones, and within 25% four times in five, though small ones can be far off."}, "notes": ["The gradients are for atoms at rest. Vzz is the tensor's principal value of largest size. A coupling is the size of eQVzz/h, for the isotope's tabulated quadrupole moment Q (Stone, IAEA, INDC(NDS)-0833, 2021). A site's number counts its element's sites in the structure's order.", "Spin–orbit coupling is left out, which can move the gradients at and beside In. In our tests it moved some heavy elements' by next to nothing, and Bi's in Bi₂Se₃ by over half."], "caution": "Some of these results are doubtful; see the notes after them.", "structure": {"cell": {"a": 4.984, "b": 14.886, "c": 6.893}, "sites": [["Sc", "4k", 0, 0, 0.2388], ["Sc", "8n", 0, 0.3435, 0.2389], ["Rh", "2b", 0.5, 0, 0], ["In", "2c", 0.5, 0, 0.5], ["In", "4i", 0, 0.1691, 0], ["In", "4j", 0, 0.1735, 0.5]], "relaxed_in": "r²SCAN", "starting_structure": "a calculated one from the Alexandria database"}, "values": {"sites": {"Sc1": {"Vzz_1e21_V_per_m2": -2.07, "asymmetry": 0.21, "isotope": "45Sc", "quadrupole_coupling_size_MHz": 11.0, "highest_NQR_line_MHz": 2.35}, "Sc2": {"Vzz_1e21_V_per_m2": -1.22, "asymmetry": 0.46, "isotope": "45Sc", "quadrupole_coupling_size_MHz": 6.48, "highest_NQR_line_MHz": 1.36}, "Rh": {"Vzz_1e21_V_per_m2": -4.52, "asymmetry": 0.12}, "In1": {"Vzz_1e21_V_per_m2": -2.2, "asymmetry": 0.75, "Vzz_axis": "along b", "isotope": "115In", "quadrupole_coupling_size_MHz": 41.0, "highest_NQR_line_MHz": 6.51}, "In2": {"Vzz_1e21_V_per_m2": 2.39, "asymmetry": 0.37, "Vzz_axis": "along c", "isotope": "115In", "quadrupole_coupling_size_MHz": 44.6, "highest_NQR_line_MHz": 7.35}, "In3": {"Vzz_1e21_V_per_m2": 0.34, "asymmetry": 0.99, "isotope": "115In", "quadrupole_coupling_size_MHz": 6.32, "highest_NQR_line_MHz": 0.965}}}, "ground_state": {"method": "r²SCAN", "program": "dft", "energy_above_hull_meV_per_atom": 71, "magnetic_order": "none"}, "notes_on_the_results": {"notes": ["At In3, a coarser mesh of k-points changes the gradient by 8%.", "By Löwdin's projections, In1's p orbital along the axis of Vzz holds 0.87 electrons, and the two across it 0.92 each on average; In2's p orbital along the axis of Vzz holds 0.82 electrons, and the two across it 0.90 each on average; In3's p orbital along the axis of Vzz holds 0.85 electrons, and the two across it 0.84 each on average. These counts move charge from anions to cations, so they compare only between sites with like neighbours, and to about 0.03 electron. In our tests an imbalance of under 0.2 electron followed the gradient poorly.", "At Sc1, Sc2 and Rh, a coarser mesh of k-points may change the gradient by up to a quarter, or by 0.04 × 10²¹ V/m² where it is small.", "Where the asymmetry is near 1, Vzz's sign and axis say little."]}, "run_times": {"this_property": ["r²SCAN single point with electric field gradients, 2 runs (12 atoms): 9 s (360 k-points) and 13 s (756 k-points) on 16 vCPUs (AMD EPYC).", "r²SCAN single point (12 atoms, 360 k-points): 24 s on 16 vCPUs (Intel Xeon).", "Together these used 12 vCPU-minutes."]}}